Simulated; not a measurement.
{"formula": "ZrTiO4", "space_group": "P2_1/c", "property": "effective masses", "method": {"name": "r²SCAN without spin–orbit coupling or phonons, as the bare bands' conductivity masses, averaged over each edge's carriers at 300 K", "program": "The DFT code and BoltzTraP2 26.3.1", "known_error": "In our tests against HSE06 with spin–orbit coupling, r²SCAN's mean masses were 8% off for the electrons of 12 semiconductors and 13% off for the holes of nine, which were mostly too light."}, "notes": ["A carrier's mass is the harmonic mean over directions.", "The distance to the next band is the least at one k-point, among the states within 0.1 eV of the edge.", "The remaining notes are on the crystal's structure and ground state.", "The gap in r²SCAN is typically 20 to 30% too narrow, by our tests."], "values": {"electron_mass_mₑ": 1.2, "electron_masses_by_direction_mₑ": {"along c": 0.61, "along b": 1.5, "normal to the bc plane": 6.7}, "electron_density_of_states_mass_mₑ": 1.6, "effective_density_of_conduction_states_at_300_K_per_cm3": 5.1e+19, "conduction_bottom_at": "Γ", "distance_to_the_next_conduction_band_eV": 0.13, "hole_mass_mₑ": 2.4, "hole_masses_by_direction_mₑ": {"at 15° from c": 2.0, "along b": 2.4, "at 15° from the normal to the bc plane": 2.9}, "hole_density_of_states_mass_mₑ": 2.5, "effective_density_of_valence_states_at_300_K_per_cm3": 9.6e+19, "valence_top_at": "Γ", "distance_to_the_next_valence_band_eV": 0.47}, "structure": {"cell": {"a": 5.624, "b": 4.755, "c": 5.64, "beta": 112.87}, "sites": [["Zr", "2a", 0, 0, 0], ["Ti", "2d", 0.5, 0, 0.5], ["O", "4e", 0.164, 0.1786, 0.3649], ["O", "4e", 0.362, 0.7043, 0.6686]], "relaxed_in": "r²SCAN", "starting_structure": "a calculated one from the Alexandria database"}, "ground_state": {"method": "r²SCAN", "program": "dft", "energy_above_hull_meV_per_atom": 60, "magnetic_order": "none"}, "notes_on_the_results": {"notes": ["The remaining notes are on the crystal's structure and ground state.", "Another structure of this formula, one from Alexandria in space group P2/c, lies 55 meV per atom below the crystal."]}, "run_times": {"this_property": ["r²SCAN single point with band energies (12 atoms, 64 k-points, bands at 112 k-points): 19 s on 4 vCPUs (AMD EPYC).", "r²SCAN single point with band energies, 4 runs (12 atoms, 64 k-points): from 10 s (bands at 292 k-points) to 13 s (bands at 320 k-points) on 16 vCPUs (AMD EPYC), summing to 44 s.", "BoltzTraP2, band interpolation and Boltzmann transport (12 atoms, 7 bands, 639 irreducible k-points): 9 s on 4 vCPUs (AMD EPYC).", "Together these used 14 vCPU-minutes."]}}